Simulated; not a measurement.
{"formula": "Zr3Rh2Au3", "space_group": "P-62m", "property": "plasma frequency and Fermi velocity", "method": {"name": "r²SCAN", "program": "The DFT code and BoltzTraP2 26.3.1", "known_error": "In our tests on 28 metals, its plasma frequencies missed the measured ones by 13% in the median and were mostly too high, most of all in the magnets Fe and FeSn, at 1.7 and 2.6 times the measured."}, "notes": ["BoltzTraP2 interpolated the bands from 315 irreducible k-points. The sums over the Fermi surface are at 300 K, without spin–orbit coupling. The plasma frequency is Drude's, unscreened. All electrons are taken to have one mean free path λ, which isn't calculated. Correlations that make electrons heavier are left out."], "structure": {"cell": {"a": 7.204, "c": 3.279}, "sites": [["Zr", "3f", 0.4123, 0, 0], ["Rh", "2d", "1/3", "2/3", 0.5], ["Au", "3g", 0.7705, 0, 0.5]], "relaxed_in": "r²SCAN", "starting_structure": "a calculated one from the Alexandria database"}, "values": {"plasma_frequency_eV": 3.49, "rms_fermi_velocity_1e5_m_per_s": 3.86, "resistivity_times_mean_free_path_1e-16_ohm_m2": 16.5, "lowest_plasma_frequency_eV": 2.89, "highest_plasma_frequency_eV": 4.46, "resistivity_times_mean_free_path_along_best_axis_1e-16_ohm_m2": 11.6, "resistivity_times_mean_free_path_along_worst_axis_1e-16_ohm_m2": 20.9}, "ground_state": {"method": "r²SCAN", "program": "dft", "energy_above_hull_meV_per_atom": 8, "magnetic_order": "none"}, "notes_on_the_results": {"notes": ["The plasma frequency is 2.89 eV in the ab plane and 4.46 along c, with a root mean square of 3.49. On their own k-mesh, these sums have 0.58 states per eV and atom at the Fermi level.", "The resistivity times λ is 20.9 × 10⁻¹⁶ Ω m² in the ab plane and 11.6 along c, with a harmonic mean of 16.5."]}, "run_times": {"this_property": ["r²SCAN single point with band energies, 2 runs (8 atoms, 432 k-points): 26 s (bands at 64 k-points) and 26 s (bands at 132 k-points) on 4 vCPUs (AMD EPYC).", "r²SCAN single point with band energies, 3 runs (8 atoms, 432 k-points): from 15 s (bands at 315 k-points) to 20 s (bands at 320 k-points) on 16 vCPUs (AMD EPYC), summing to 52 s.", "BoltzTraP2, band interpolation and Boltzmann transport, 3 runs (8 atoms, 6 bands): from 4 s (64 irreducible k-points) to 5 s (315 irreducible k-points) on 4 vCPUs (AMD EPYC), summing to 13 s.", "Together these used 18 vCPU-minutes."]}}